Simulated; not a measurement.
{"formula": "Sc6CN2", "space_group": "C2/m", "property": "surface energy and work function", "of": {"face": "(0 0 1)", "terminations": ["half a plane of N, with Sc at 0.59 Å, Sc at 1.50 Å and N at 2.08 Å beneath it as cut", "half a plane of N, with Sc at 0.61 Å, Sc at 1.52 Å and C at 2.15 Å beneath it as cut"]}, "method": {"name": "r²SCAN on a slab", "program": "dft", "known_error": "In our r²SCAN tests, work functions were 0.2 eV too low on average and up to 0.7 (37 faces of 16 crystals), and five elements' mean surface energies within 21% of measurement; compounds' are untested."}, "notes": ["The surface stress is rough: in our test on one face of a metal, it went from 0.8 to 1.9 N/m with the mesh and the thickness.", "The cut leaves half of one plane on each side, and a face that ends in a whole plane can have very different values.", "The cut breaks 38.7 Sc–Sc (3.08 to 3.50 Å) and 12.9 Sc–N (2.21 to 2.26 Å) bonds per nm², for the two new faces together.", "The slab's two sides differ, so its energy and stress are their means, and any pair of numbers is in the order of the terminations.", "The slab is bare and stoichiometric. A learned potential (PET-OMat) chose its cut and starting positions, from which r²SCAN relaxed it, with its middle held. A reconstruction may have been missed, and no other thickness was tried."], "structure": {"cell": {"a": 14.286, "b": 3.256, "c": 6.57, "beta": 104.06}, "sites": [["Sc", "4i", 0.1626, 0, 0.0983], ["Sc", "4i", 0.1722, 0, 0.5711], ["Sc", "4i", 0.4947, 0, 0.7598], ["C", "2a", 0, 0, 0], ["N", "4i", 0.3315, 0, 0.6635]], "relaxed_in": "r²SCAN", "starting_structure": "a calculated one from the Alexandria database", "slab": {"atoms": 36, "thickness_A": 12.7, "surface_cell": {"a": 6.51, "b": 7.33, "gamma": 77.2}}}, "values": {"mean_surface_energy_J_per_m2": 1.91, "work_function_eV": [3.46, 3.32], "mean_tensile_surface_stress_averaged_over_directions_N_per_m": 0.4, "outer_atoms_move_out_from_slab_middle_A": [{"N": -0.23}, {"N": -0.29}]}, "ground_state": {"method": "r²SCAN", "program": "dft", "energy_above_hull_meV_per_atom": 22, "magnetic_order": "none"}, "notes_on_the_results": {"notes": ["Another cut of this face gives 1.93 J/m², as the mean of its two sides.", "Another cut of this face gives 1.97 J/m²."]}, "run_times": {"this_property": ["The learned potential PET-OMat, first guess at the structure, which DFT may not use (9 atoms): 14 s on 4 vCPUs (Intel Xeon).", "The learned potential PET-OMat, screening and relaxations of candidate slabs, 3 runs (at most 112 atoms): from 43 s (1 face) to 1.9 min (16 faces) on 16 vCPUs, summing to 3.5 min.", "r²SCAN relaxation in a fixed cell (27 atoms, 60 k-points, cell with vacuum, 6 steps): 1.9 min on 4 vCPUs (AMD EPYC 9R45).", "r²SCAN single point, 2 runs: 23 s (9 atoms, 1,530 k-points) and 42 s (27 atoms, 119 k-points, cell with vacuum) on 16 vCPUs (AMD EPYC).", "r²SCAN single point (9 atoms, 1,547 k-points): 90 s on 4 vCPUs (Intel Xeon 6975P-C).", "r²SCAN relaxation in a fixed cell, 4 runs (cell with vacuum): from 20 s (18 atoms, 72 k-points, 5 steps) to 87 s (36 atoms, 30 k-points, 5 steps) on 16 vCPUs (AMD EPYC), summing to 2.9 min.", "r²SCAN single point, 6 runs: from 18 s (18 atoms, 153 k-points, cell with vacuum) to 94 s (36 atoms, 72 k-points, cell with vacuum) on 16 vCPUs (AMD EPYC), summing to 4.9 min.", "Together these used 3.5 vCPU-hours.", "These runs were for 5 cuts of its faces together."]}}